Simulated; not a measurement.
{"formula": "ZrPd6Pt2", "space_group": "C2/m", "property": "electric field gradients and quadrupole couplings", "method": {"name": "r²SCAN", "program": "our DFT code", "known_error": "These runs use's own PAW data, which differ from the ground state's."}, "notes": ["The gradients are for atoms at rest. Vzz is the tensor's principal value of largest size. A coupling is the size of eQVzz/h, for the isotope's tabulated quadrupole moment Q (Stone, IAEA, INDC(NDS)-0833, 2021). A site's number counts its element's sites in the structure's order.", "Spin–orbit coupling is left out, which can move the gradients at and beside Pt. In our tests it moved some heavy elements' by next to nothing, and Bi's in Bi₂Se₃ by over half.", "We haven't compared a gradient at Pt with measurement, so the known error doesn't cover it."], "caution": "Some of these results are doubtful; see the notes after them.", "structure": {"cell": {"a": 8.834, "b": 3.998, "c": 8.329, "beta": 107.93}, "sites": [["Zr", "2a", 0, 0, 0], ["Pd", "4i", 0.001, 0, 0.6686], ["Pd", "4i", 0.3333, 0, 0.1151], ["Pd", "4i", 0.3337, 0, 0.4469], ["Pt", "4i", 0.3342, 0, 0.7787]], "relaxed_in": "r²SCAN", "starting_structure": "a calculated one from the Alexandria database"}, "values": {"sites": {"Zr": {"Vzz_1e21_V_per_m2": 3.36, "asymmetry": 0.06, "isotope": "91Zr", "quadrupole_coupling_size_MHz": 14.3, "highest_NQR_line_MHz": 4.28}, "Pd1": {"Vzz_1e21_V_per_m2": 4.96, "asymmetry": 0.26, "isotope": "105Pd", "quadrupole_coupling_size_MHz": 79.2, "highest_NQR_line_MHz": 23.4}, "Pd2": {"Vzz_1e21_V_per_m2": 4.11, "asymmetry": 0.26, "isotope": "105Pd", "quadrupole_coupling_size_MHz": 65.5, "highest_NQR_line_MHz": 19.4}, "Pd3": {"Vzz_1e21_V_per_m2": 2.33, "asymmetry": 0.35, "isotope": "105Pd", "quadrupole_coupling_size_MHz": 37.2, "highest_NQR_line_MHz": 10.9}, "Pt": {"Vzz_1e21_V_per_m2": -7.31, "asymmetry": 0.74, "Vzz_axis": "at 41° to its shortest bond (to Pd)"}}}, "ground_state": {"method": "r²SCAN", "program": "our DFT code", "energy_above_hull_meV_per_atom": 31, "magnetic_order": "none"}, "notes_on_the_results": {"notes": ["By Löwdin's projections in our DFT code, Pt's d orbitals hold 9.04 electrons, and dxy + dx²−y² − (dxz + dyz)/2 − dz² is 0.00, with z along the axis of Vzz. These counts move charge from anions to cations, so they compare only between sites with like neighbours, and to about 0.03 electron. A positive imbalance makes Vzz more positive, but uneven p orbitals, which aren't counted, often outweigh it.", "The gradient at Pd1, Pd2, Pd3 and Pt is what is left of large parts that cancel. In our repeats of gradients over 0.3 × 10²¹ V/m² that passed our other checks, our DFT code's and VASP's sizes differed by over a quarter at 3 of 36 sites of Pd.", "At Zr, Pd1, Pd2 and Pd3, a coarser mesh of k-points may change the gradient by up to a quarter, or by 0.04 × 10²¹ V/m² where it is small.", "The remaining notes are on the crystal's structure and ground state.", "The crystal lies 31 meV per atom above another structure of this formula, one built by analogy with a form of ZrPd₆Au₂, in space group P4_2/mnm."]}, "run_times": {"this_property": ["Our DFT code, r²SCAN single point with electric field gradients (9 atoms, 3,072 k-points): 1.7 min on 16 vCPUs (Intel Xeon).", "Our DFT code, r²SCAN single point with electric field gradients on a coarser k-mesh as a check (9 atoms, 1,512 k-points): 45 s on 16 vCPUs (Intel Xeon).", "Our DFT code, r²SCAN single point (9 atoms, 675 k-points): 44 s on 16 vCPUs (Intel Xeon).", "Together these used 51 vCPU-minutes."]}}